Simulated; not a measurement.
{"material": "amorphous Zn₀.₆Zr₀.₄O₀.₈₅N₀.₃₇ on InGaAs₂", "family": "amorphous insulators on silicon, germanium and other cubic channels", "design": {"channel": "InGaAs2", "host": "Zn", "guest": "Zr", "share": 0.4, "nitrogen": 0.3}, "what": "one cell of amorphous Zn₀.₆Zr₀.₄O₀.₈₅N₀.₃₇", "formula": "Zn33Zr22N20O47", "method": "Quenched from the melt with the learned potential PET-MAD, which also gave the vibrations, and relaxed with its cell in r²SCAN (our DFT code). The gap with vibrations is from one snapshot, so its difference from the gap at rest is noisy. A gap is at Γ. It passes over one filled level for every 20 anions, and up to as many empty ones that are spread over fewer than ten atoms. The optical permittivity is from r²SCAN in VASP.", "check_against_measurements": {"summary": "This method failed its check, against internal photoemission from one group on 12 channels and photoemission from seven groups on silicon. Between channels, a change in the insulator's conduction edge over the channel's valence edge was 0.68 eV off (root mean square), where 0.5 was allowed and predicting no change gives 0.70. A change of insulator was 0.69 eV off for electrons, against 0.64, and 0.87 for holes, against 0.92. Without silica, both were about twice as far off as predicting no change. Against internal photoemission, the conduction edges of insulators other than silica lay 0.5 eV too low on silicon, on average, and 0.5 eV too high on germanium. Barriers for holes were 0.7 eV too high on average, and Al₂O₃'s and HfO₂'s on silicon 0.9 to 2.3 eV too high. Nine of the alloy channels weren't compared, SiGe among them. The channel's gap, which the barrier for electrons subtracts, is unchecked, as are the density, the permittivity and the bonds.", "properties": {}}, "caveats": ["By our own rule, a cell is partly crystallised if its cations' strongest Bragg peak is over half a perfect crystal's. Glassy ones have 0.15 to 0.4 of it, and some lie between.", "The hybrid's gaps of these glasses can miss those of real films by about 2 eV either way. Silica's is 9.9 eV against a measured 8.9 (Afanas'ev and Stesmans, 2000)."], "quench_ps": 15.3, "partly_crystallised": false, "density_g_cm3": 5.243, "optical_permittivity_zz": 4.868, "gap_ev": {"r2scan": 2.272, "hse06": 3.182, "dielectric_dependent_pbe0": 3.557, "dielectric_dependent_pbe0_with_vibrations": 3.24}, "cations": {"Zn": {"anions_around": 3.636, "median_bond_angstrom": 1.981}, "Zr": {"anions_around": 5.909, "median_bond_angstrom": 2.128}}, "largest_force_left_ev_angstrom": 0.025, "structure_from_learned_potential": {"lattice_angstrom": [[11.843, 0.0, 0.0], [0.0, 11.843, 0.0], [0.0, 0.0, 11.843]], "sites_fractional": [["O", 0.7887, 0.958, 0.2523], ["Zr", 0.1947, 0.3363, 0.9424], ["O", 0.5867, 0.3072, 0.1185], ["Zr", 0.4798, 0.5158, 0.4322], ["Zr", 0.0495, 0.8797, 0.9919], ["Zn", 0.3614, 0.6652, 0.2329], ["Zn", 0.8921, 0.8682, 0.3381], ["O", 0.8356, 0.6163, 0.595], ["N", 0.5669, 0.3812, 0.3503], ["O", 0.7265, 0.7563, 0.7497], ["Zn", 0.5221, 0.0407, 0.0673], ["Zn", 0.2251, 0.414, 0.5276], ["Zr", 0.2408, 0.0927, 0.5608], ["Zr", 0.9865, 0.4222, 0.1199], ["O", 0.7283, 0.2926, 0.5647], ["O", 0.0726, 0.007, 0.1347], ["Zn", 0.5126, 0.249, 0.2524], ["O", 0.1225, 0.9999, 0.6466], ["Zn", 0.3457, 0.2546, 0.6951], ["O", 0.2679, 0.7687, 0.6932], ["O", 0.8695, 0.8213, 0.0611], ["Zn", 0.1018, 0.008, 0.2912], ["Zn", 0.4121, 0.2968, 0.4555], ["Zr", 0.8237, 0.4473, 0.571], ["Zn", 0.0814, 0.2931, 0.6837], ["Zn", 0.4308, 0.0562, 0.8418], ["Zn", 0.8361, 0.5938, 0.3077], ["Zr", 0.4785, 0.3434, 0.9725], ["O", 0.9251, 0.2997, 0.0065], ["O", 0.8748, 0.0504, 0.6652], ["Zr", 0.6157, 0.8415, 0.8552], ["O", 0.1115, 0.7523, 0.0894], ["Zn", 0.2403, 0.6251, 0.7908], ["O", 0.489, 0.4795, 0.8575], ["O", 0.7822, 0.4144, 0.1431], ["N", 0.6435, 0.0217, 0.4921], ["O", 0.077, 0.4075, 0.2671], ["Zn", 0.8767, 0.9701, 0.8048], ["O", 0.686, 0.116, 0.031], ["N", 0.6029, 0.138, 0.7148], ["N", 0.9874, 0.8039, 0.6082], ["O", 0.4963, 0.0795, 0.2373], ["Zn", 0.3495, 0.0911, 0.3196], ["Zn", 0.3202, 0.8315, 0.9312], ["Zn", 0.736, 0.0984, 0.6072], ["Zn", 0.4908, 0.7645, 0.4292], ["N", 0.3047, 0.664, 0.9335], ["Zr", 0.5938, 0.7617, 0.1718], ["O", 0.1282, 0.2746, 0.1111], ["O", 0.1065, 0.3987, 0.8035], ["N", 0.6723, 0.3203, 0.8934], ["O", 0.0675, 0.6386, 0.7653], ["O", 0.8732, 0.1401, 0.1421], ["Zr", 0.0246, 0.1518, 0.0476], ["Zn", 0.8659, 0.11, 0.3057], ["O", 0.345, 0.2521, 0.2828], ["Zn", 0.7198, 0.32, 0.3901], ["Zn", 0.405, 0.4628, 0.7202], ["Zr", 0.2488, 0.3856, 0.2225], ["O", 0.445, 0.7296, 0.1077], ["N", 0.5236, 0.6524, 0.554], ["O", 0.9624, 0.3897, 0.6319], ["N", 0.3308, 0.7217, 0.3816], ["O", 0.5237, 0.5025, 0.0681], ["O", 0.7318, 0.9582, 0.8923], ["Zn", 0.6629, 0.6408, 0.6426], ["O", 0.1297, 0.1768, 0.9055], ["O", 0.2711, 0.5253, 0.6644], ["N", 0.1039, 0.4798, 0.0128], ["N", 0.0955, 0.5474, 0.4915], ["O", 0.631, 0.9161, 0.1087], ["O", 0.3307, 0.3605, 0.064], ["Zr", 0.1146, 0.8439, 0.725], ["O", 0.7182, 0.1745, 0.3183], ["N", 0.9379, 0.7194, 0.3434], ["N", 0.4685, 0.3534, 0.6112], ["Zn", 0.0114, 0.5197, 0.8823], ["Zn", 0.2079, 0.061, 0.819], ["O", 0.9299, 0.587, 0.1386], ["O", 0.3398, 0.3204, 0.848], ["Zn", 0.9979, 0.6897, 0.4939], ["O", 0.5351, 0.9004, 0.7118], ["O", 0.6942, 0.4762, 0.695], ["N", 0.1852, 0.9149, 0.891], ["O", 0.4645, 0.9233, 0.9355], ["Zr", 0.8154, 0.6638, 0.0324], ["Zn", 0.0256, 0.7125, 0.2121], ["Zn", 0.9991, 0.4569, 0.3986], ["O", 0.262, 0.5502, 0.1881], ["Zr", 0.7534, 0.2748, 0.0475], ["Zn", 0.0882, 0.5192, 0.6546], ["Zn", 0.1973, 0.6118, 0.0454], ["Zn", 0.964, 0.9628, 0.5605], ["N", 0.3397, 0.0857, 0.7127], ["O", 0.7161, 0.634, 0.1832], ["N", 0.203, 0.2589, 0.5836], ["Zr", 0.4328, 0.7697, 0.6545], ["Zn", 0.2282, 0.6114, 0.4293], ["O", 0.6427, 0.7158, 0.9879], ["N", 0.3245, 0.4488, 0.3997], ["Zn", 0.2817, 0.8678, 0.4037], ["N", 0.8556, 0.5793, 0.8842], ["N", 0.8323, 0.451, 0.3934], ["Zr", 0.7941, 0.9857, 0.0702], ["Zr", 0.4713, 0.6252, 0.9533], ["O", 0.4129, 0.8948, 0.5323], ["Zn", 0.6436, 0.1404, 0.8713], ["Zr", 0.5092, 0.0352, 0.5973], ["O", 0.4792, 0.162, 0.9584], ["O", 0.5779, 0.8432, 0.3211], ["Zr", 0.6148, 0.315, 0.692], ["Zr", 0.637, 0.0132, 0.3257], ["O", 0.9349, 0.0267, 0.9609], ["O", 0.9637, 0.0111, 0.3933], ["Zn", 0.7507, 0.4602, 0.8566], ["Zr", 0.8935, 0.7103, 0.7381], ["Zr", 0.6227, 0.4707, 0.2009], ["O", 0.5007, 0.7087, 0.8043], ["O", 0.4056, 0.1331, 0.4872], ["O", 0.5286, 0.601, 0.2899], ["N", 0.2248, 0.0135, 0.3896], ["N", 0.9703, 0.834, 0.8383]]}, "structure_after_r2scan": {"lattice_angstrom": [[11.941, -0.036, -0.113], [-0.036, 11.822, 0.168], [-0.113, 0.168, 11.662]], "sites_fractional": [["O", 0.792, 0.9583, 0.2559], ["Zr", 0.202, 0.3463, 0.9357], ["O", 0.5883, 0.3027, 0.1207], ["Zr", 0.4804, 0.5151, 0.4297], ["Zr", 0.0504, 0.8857, 0.9974], ["Zn", 0.3523, 0.6685, 0.2342], ["Zn", 0.8975, 0.8673, 0.3436], ["O", 0.8464, 0.609, 0.5975], ["N", 0.5678, 0.3767, 0.3548], ["O", 0.7239, 0.7593, 0.741], ["Zn", 0.5218, 0.0309, 0.0707], ["Zn", 0.2026, 0.3927, 0.5012], ["Zr", 0.2354, 0.0941, 0.5593], ["Zr", 0.9834, 0.4223, 0.1142], ["O", 0.7319, 0.2872, 0.5719], ["O", 0.0694, 0.0153, 0.1299], ["Zn", 0.5137, 0.244, 0.2559], ["O", 0.1169, 0.004, 0.6489], ["Zn", 0.3438, 0.2606, 0.693], ["O", 0.271, 0.7973, 0.7142], ["O", 0.8724, 0.8219, 0.0711], ["Zn", 0.1033, 0.011, 0.2878], ["Zn", 0.417, 0.297, 0.4552], ["Zr", 0.8313, 0.4392, 0.5836], ["Zn", 0.0849, 0.2828, 0.7121], ["Zn", 0.4235, 0.0592, 0.8446], ["Zn", 0.8354, 0.5911, 0.3137], ["Zr", 0.4767, 0.3387, 0.9714], ["O", 0.9173, 0.3054, 0.9982], ["O", 0.8712, 0.0526, 0.6644], ["Zr", 0.6098, 0.8409, 0.8516], ["O", 0.1118, 0.7536, 0.093], ["Zn", 0.2371, 0.611, 0.7885], ["O", 0.473, 0.4773, 0.8563], ["O", 0.784, 0.4103, 0.1468], ["N", 0.6382, 0.0222, 0.4937], ["O", 0.0755, 0.3982, 0.2639], ["Zn", 0.8728, 0.9688, 0.8052], ["O", 0.6884, 0.1122, 0.0312], ["N", 0.5972, 0.134, 0.7162], ["N", 0.9853, 0.8088, 0.6052], ["O", 0.497, 0.0739, 0.2411], ["Zn", 0.3497, 0.0895, 0.3192], ["Zn", 0.314, 0.8326, 0.915], ["Zn", 0.731, 0.1005, 0.6081], ["Zn", 0.4951, 0.7647, 0.4303], ["N", 0.3008, 0.6646, 0.9302], ["Zr", 0.5927, 0.7538, 0.1743], ["O", 0.1291, 0.2732, 0.0964], ["O", 0.1684, 0.4329, 0.7837], ["N", 0.666, 0.3204, 0.8916], ["O", 0.0681, 0.6444, 0.7597], ["O", 0.8761, 0.1438, 0.1374], ["Zr", 0.017, 0.1595, 0.0322], ["Zn", 0.8676, 0.111, 0.3038], ["O", 0.347, 0.2504, 0.2729], ["Zn", 0.7225, 0.3163, 0.3953], ["Zn", 0.4243, 0.4859, 0.6969], ["Zr", 0.2487, 0.3851, 0.2199], ["O", 0.4434, 0.7258, 0.1095], ["N", 0.5307, 0.6437, 0.5492], ["O", 0.9615, 0.3838, 0.6734], ["N", 0.3348, 0.717, 0.3867], ["O", 0.5276, 0.4984, 0.0663], ["O", 0.7317, 0.9488, 0.8949], ["Zn", 0.6675, 0.6406, 0.6369], ["O", 0.11, 0.2016, 0.8709], ["O", 0.32, 0.5967, 0.645], ["N", 0.1001, 0.4823, 0.005], ["N", 0.0995, 0.5392, 0.4988], ["O", 0.6326, 0.9119, 0.1114], ["O", 0.3297, 0.3713, 0.0598], ["Zr", 0.11, 0.8445, 0.7308], ["O", 0.7218, 0.1746, 0.3147], ["N", 0.9383, 0.7158, 0.3466], ["N", 0.4671, 0.3549, 0.6136], ["Zn", 0.0081, 0.5478, 0.8877], ["Zn", 0.1999, 0.069, 0.8109], ["O", 0.9306, 0.585, 0.1384], ["O", 0.3443, 0.2962, 0.8558], ["Zn", 0.0011, 0.686, 0.5], ["O", 0.528, 0.8927, 0.7079], ["O", 0.6955, 0.4734, 0.6917], ["N", 0.1801, 0.9278, 0.8959], ["O", 0.4638, 0.9178, 0.9304], ["Zr", 0.8127, 0.668, 0.0337], ["Zn", 0.0227, 0.711, 0.2137], ["Zn", 0.0015, 0.4578, 0.3945], ["O", 0.2578, 0.5498, 0.1885], ["Zr", 0.7503, 0.2717, 0.0517], ["Zn", 0.0796, 0.5104, 0.6601], ["Zn", 0.1943, 0.6154, 0.0437], ["Zn", 0.9626, 0.9706, 0.5614], ["N", 0.3364, 0.0869, 0.7093], ["O", 0.7194, 0.6291, 0.1874], ["N", 0.1889, 0.2564, 0.5882], ["Zr", 0.4214, 0.7546, 0.6527], ["Zn", 0.2451, 0.6056, 0.4642], ["O", 0.6413, 0.7135, 0.9908], ["N", 0.3236, 0.4417, 0.4001], ["Zn", 0.2837, 0.8643, 0.4049], ["N", 0.8495, 0.5851, 0.8848], ["N", 0.838, 0.4462, 0.4033], ["Zr", 0.7944, 0.9817, 0.0721], ["Zr", 0.4646, 0.6225, 0.954], ["O", 0.4134, 0.8874, 0.527], ["Zn", 0.6378, 0.1374, 0.8745], ["Zr", 0.5033, 0.0294, 0.5964], ["O", 0.48, 0.1552, 0.9653], ["O", 0.5871, 0.8382, 0.3228], ["Zr", 0.6142, 0.3105, 0.6953], ["Zr", 0.6396, 0.0102, 0.3264], ["O", 0.9319, 0.0286, 0.956], ["O", 0.9681, 0.0142, 0.3923], ["Zn", 0.7495, 0.4606, 0.858], ["Zr", 0.8872, 0.7182, 0.7337], ["Zr", 0.6256, 0.466, 0.2016], ["O", 0.5031, 0.7008, 0.8028], ["O", 0.4009, 0.1346, 0.4859], ["O", 0.5317, 0.5964, 0.2854], ["N", 0.2254, 0.0107, 0.3898], ["N", 0.9677, 0.8306, 0.8441]]}, "run_times": ["r²SCAN and HSE06 on the channel's crystal in our DFT code (8 atoms): 279 s on 16 vCPUs (AMD EPYC).", "melt, quench and vibrations of the glass with PET-MAD, 6 runs (122 atoms): 2,447 to 2,571 s each on 4 vCPUs (AMD EPYC).", "r²SCAN relaxation of the glass in our DFT code, 6 runs (122 atoms): 163 to 595 s each on 16 vCPUs (AMD EPYC, Intel Xeon).", "levels of the glass in our DFT code, once with HSE06 and twice with dielectric-dependent PBE0, 6 runs (122 atoms): 713 to 1,082 s each on 16 vCPUs (Intel Xeon).", "melt and quench of the insulator on the channel with PET-MAD, 10 runs (265 atoms): 601 to 1,542 s each on 16 vCPUs (AMD EPYC, Intel Xeon).", "r²SCAN relaxation of the stack in our DFT code, 10 runs (265 atoms): 238 to 955 s each on 16 vCPUs (AMD EPYC, Intel Xeon)."]}